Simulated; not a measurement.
{"formula": "InCr5S8", "space_group": "P1", "property": "band gap", "method": {"name": "HSE06, without phonons or spin–orbit coupling", "program": "dft", "known_error": "In our tests on 44 magnetic insulators of 3d metals, HSE06 missed the measured gap, mostly an edge of absorption, by 0.7 eV on average, and was usually too wide."}, "notes": ["Whether the gap is direct is judged in the zone of the magnetic cell, which is twice as large as the crystal's primitive cell and folds its bands.", "HSE06 can open a false gap in a magnetic chalcogenide, pnictide or intermetallic compound of V, Cr, Fe, Co or Ni that is really a metal, or make a real gap far too wide: in one of our tests three times the measured one.", "HSE06 with spin–orbit coupling isn't set up here for magnets.", "Spin–orbit coupling, which is left out, may change this gap.", "The remaining notes are on the crystal's structure and ground state.", "r²SCAN can choose the wrong magnetic order, or give one to a crystal that really has none."], "caution": "The crystal's structure or ground state is in some doubt; see the notes after the results.", "values": {"band_gap_eV": 1.66, "gap_type": "indirect", "least_direct_gap_eV": 1.75, "band_gap_with_spin_orbit_eV": null}, "structure": {"cell": {"a": 3.415, "b": 8.715, "c": 9.117, "alpha": 75.19, "beta": 79.32, "gamma": 89.78}, "sites": [["In", "1a", 0, 0, 0], ["Cr", "1a", 0.2699, 0.4996, 0.9998], ["Cr", "1a", 0.5504, 0.1656, 0.411], ["Cr", "1a", 0.5953, 0.5172, 0.3166], ["Cr", "1a", 0.9054, 0.482, 0.6835], ["Cr", "1a", 0.9489, 0.8335, 0.589], ["S", "1a", 0.0134, 0.3421, 0.4802], ["S", "1a", 0.086, 0.0107, 0.3397], ["S", "1a", 0.1656, 0.6711, 0.1706], ["S", "1a", 0.3355, 0.3279, 0.8293], ["S", "1a", 0.4127, 0.9886, 0.6603], ["S", "1a", 0.486, 0.657, 0.5198], ["S", "1a", 0.6924, 0.3446, 0.1524], ["S", "1a", 0.8405, 0.6546, 0.8474]], "relaxed_in": "r²SCAN", "starting_structure": "a calculated one from the Materials Project"}, "ground_state": {"method": "r²SCAN", "program": "dft", "energy_above_hull_meV_per_atom": 0, "band_gap_eV": 1.18, "magnetic_order": "antiferromagnetic"}, "notes_on_the_results": {"notes": ["The remaining notes are on the crystal's structure and ground state.", "The crystal's structure is within 0.1 Å of space group C2.", "The crystal's relaxation began in space group Cm with 14 atoms in the primitive cell, and didn't keep that symmetry.", "In rougher runs, whose k-points may differ, another magnetic order lies only 1.4 meV per Cr above the one that is given, and has a gap in r²SCAN that is about 0.4 eV narrower."]}, "run_times": {"this_property": ["HSE06 single point with band energies (28 atoms, 18 k-points, bands at 9 k-points, spin-polarised): 88 s on 32 vCPUs (AMD EPYC).", "PBEsol+U single point (28 atoms, 8 k-points, spin-polarised): 19 s on 4 vCPUs (AMD EPYC).", "HSE06 single point (28 atoms, 18 k-points, spin-polarised): 61 s on 32 vCPUs (AMD EPYC).", "Together these used 81 vCPU-minutes."]}}